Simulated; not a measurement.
{"formula": "La2Bi2OS4F", "space_group": "P-4m2", "property": "optical response and colour of a metal", "method": {"name": "r²SCAN", "program": "dft", "known_error": "In our tests on 21 metals, its reflectance near 633 nm missed the measured one by 4 percentage points in the median, but by 19 to 28 in copper, TiN and AuAl₂, and in an earlier test by 38 in VN."}, "notes": ["The spectrum is that of independent particles, without local fields or spin–orbit coupling. The free electrons' damping isn't calculated, but taken as 0.1 eV. The transitions between bands are smeared by 0.1 eV, and their lifetimes, which would smooth peaks and dips, are left out.", "A reflectance is a flat surface's at normal incidence, and the colour is that of its mirror reflection in daylight. They and ε are means over polarisations. The film is free-standing and has that mean ε, and the sunlight is AM1.5G. The sphere is far smaller than the wavelength, and a value for a range is a mean over photon energy. The dip is the lowest clear local minimum from 390 to 750 nm, and its place is only rough.", "r²SCAN misplaces the f levels of La, so the transitions from or to them are unreliable.", "The lowest plasmon is taken as the first energy at which ε₁ rises through zero with an ε₂ under 2, or under 5 if that zero is sharp. The strongest peak of energy loss can lie far higher."], "values": {"unscreened_plasma_energy_of_free_electrons_eV": 4.42, "least_unscreened_plasma_energy_over_polarisations_eV": 0.13, "polarisation_of_plasmon_and_onset": "across c", "lowest_plasmon_eV": 1.83, "interband_onset_eV": null, "width_of_clear_window_above_plasmon_eV": 0.0, "reflectance_percent": {"450 nm": 29, "550 nm": 26, "633 nm": 19, "650 nm": 17}, "permittivity_at_633_nm": {"ε1": 4.8, "ε2": 2.1}, "dip_in_reflectance": {"wavelength_nm": 660, "reflectance_percent": 17}, "interband_ε2": {"0.5 eV": 23, "0.75 eV": 14, "1 eV": 3.3, "1.25 eV": 1.3, "1.5 eV": 0.87, "2 eV": 2.3, "3 eV": 5.0, "5 eV": 7.2}, "colour_CIELAB": {"L*": 58, "a*": -4, "b*": -6, "C*": 7}, "sunlight_absorbed_by_an_opaque_piece_percent": 53, "daylight_through_a_10_nm_film_percent": 65, "width_of_hyperbolic_range_eV": 1.46, "absorption_of_a_small_sphere_in_water_um2_per_um3": {"400 to 700 nm": 14, "700 to 1350 nm": 15}, "mean_interband_ε2_from_800_to_2500_nm": 7.1}, "structure": {"cell": {"a": 4.078, "c": 13.278}, "sites": [["La", "2g", 0, 0.5, 0.106], ["Bi", "2g", 0, 0.5, 0.6172], ["O", "1a", 0, 0, 0], ["S", "2g", 0, 0.5, 0.3796], ["S", "2g", 0, 0.5, 0.8142], ["F", "1b", 0.5, 0.5, 0]], "relaxed_in": "r²SCAN", "starting_structure": "a calculated one from the Materials Project"}, "ground_state": {"method": "r²SCAN", "program": "dft", "energy_above_hull_meV_per_atom": 56, "magnetic_order": "none"}, "notes_on_the_results": {"notes": ["The free electrons' plasma energy is 4.42 eV (5.4 across c and 0.1 along c). The plasmon is given for light polarised across c, where the crystal conducts best. With the transitions between bands, the lowest plasmon lies at 1.83 eV, where that polarisation's ε₁ rises through zero and ε₂, with the free electrons' part, is 1.7. By axis, the lowest plasmons are: 1.83 eV across c and none under 8 eV (a zero at 7.41 eV is too damped) along c.", "Up to 8 eV, the mean ε₂ of the transitions between bands has local peaks of 22 at 0.6 eV and 12 at 4.3 eV. For light polarised across c, the ε₂ of the transitions between bands is already over 1 at 0.3 eV, the lowest energy that is looked at, so no onset is given. But it falls under 1 higher up. Counting only energies below 5 eV, it stays there longest from 1.55 eV, and that stretch ends at 1.80 eV. It is over 1 at the plasmon, so no clear window, in which it would stay under 1, opens there.", "At 633 nm, by axis, ε is 2.4 + 3.0i across c and 9.7 + 0.32i along c. Depending on the polarisation, it reflects 15% across c and 26% along c, a contrast of 11 points.", "Between 0.5 and 5 eV, a small sphere of it in water absorbs with its most prominent peak at 1.68 eV, where its cross-section for each volume is 85 μm² per μm³ and ε is −3.4 + 1.4i for the polarisation that absorbs most. The sphere's plasmon needs ε₁ near −3.5 and a small ε₂.", "From 0.3 eV, the lowest energy that is looked at, to 1.76 eV the crystal is hyperbolic: ε₁ is negative for one polarisation and positive for another, and in both larger in size than ε₂. The loss matters least at 1.20 eV, where ε is −18 + 3.8i across c and 8.6 + 0.06i along c. Its upper end is set by the negative ε₁, and just beyond it ε is −1.3 + 1.4i across c."]}, "run_times": {"this_property": ["r²SCAN single point with independent-particle optics (10 atoms, 256 k-points, 128-point k-mesh for the optics, 135 bands, k·p interpolation between the k-points): 2.1 min on 4 vCPUs (AMD EPYC)."]}}